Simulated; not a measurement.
{"formula": "ScCrO2Cl2", "space_group": "Pmm2", "property": "one free layer's structure and bands, and the energy to peel it off the crystal", "method": {"name": "r²SCAN+U+rVV10 (U = 1 eV on Cr), with HSE06 for the gap that is marked so", "program": "dft", "known_error": "Layers with moments or a Hubbard U are all but untested against measurement, and in our tests of r²SCAN+rVV10 on others its exfoliation energies lay within the wide scatter of measurements for three crystals and 35% under the one measurement for a fourth, the gaps of 11 monolayers were on average a fifth narrower than tunnelling spectra give on a substrate (which itself narrows them), and the ionisation energies of three dichalcogenides were within 0.15 eV of the usual values on a substrate, so that with the narrow gaps their affinities came out 0.4 to 0.6 eV too large, while wide-gap BN's ionisation energy was 1.5 eV too small. Those tests were all without HSE06."}, "notes": ["A layer's two faces differ, and the crystal's layers all point one way, so the free layer's energy includes that of the field across it, which the crystal lacks.", "X lies along the layer's a, and Y along its b.", "The layer is polar, so its ionisation energies and affinities are for its lower face and then its upper one, by the heights in its structure.", "The layer's gap and levels depend on the Hubbard U, and on the program: in our tests on three such layers, two programs' gaps differed by 0.03 to 0.5 eV.", "The layer's values leave out spin–orbit coupling.", "The free layer keeps the order of spins that it has within the crystal, and no other was tried.", "The shortest contact between the crystal's layers is Cl–Cl.", "The layer was relaxed with about 14 Å of vacuum between its images, keeping its symmetry, and wasn't tested for distortions or unstable vibrations. Its cell is converged to about 0.3% by its stress, with any steps made between relaxations in fixed cells.", "The space group and the ground state are the bulk crystal's, as are the sizes of the errors in the later notes, though their warnings about the method hold for the layer too.", "The remaining notes are on the crystal's structure and ground state.", "In our tests on oxides, the gap in r²SCAN with a U missed measured ones by 0.5 eV on average, and was about as often too wide as too narrow.", "r²SCAN+U+rVV10 can choose the wrong magnetic order, or give one to a crystal that really has none."], "caution": "Some of these results are doubtful; see the notes after them.", "values": {"exfoliation_energy_meV_per_Å2": 14.0, "exfoliation_energy_meV_per_atom": 30, "layer_band_gap_eV": 2.29, "layer_gap_is_direct": null, "layer_least_direct_gap_within_one_spin_eV": 2.37, "layer_least_direct_gap_at": "Γ", "layer_band_gap_hse06_eV": 3.65, "layer_ionisation_energy_eV": [7.42, 7.14], "layer_electron_affinity_eV": [5.12, 4.84], "layer_step_in_vacuum_level_eV": 0.28, "layer_magnetic_order": "ferromagnetic", "layer_net_moment_μB_per_formula_unit": 3.0, "layer_thickness_between_outermost_nuclei_Å": 5.27, "layer_strain_when_freed_percent": 0.0, "layer_spacing_in_the_crystal_Å": 7.88, "shortest_contact_between_layers_Å": 3.66}, "structure": {"free_layer": {"layer_group_in_its_standard_setting": "pmm2", "cell": {"a": 3.324, "b": 3.918, "gamma": 90.0}, "columns": ["element", "x", "y", "height_Å", "moment_within_its_sphere_μB"], "atoms": [["Sc", 0.0, 0.0, -0.799, 0.0], ["Cr", 0.5, 0.5, 0.979, 2.49], ["O", 0.0, 0.5, -0.224, 0.0], ["O", 0.5, 0.0, 0.519, 0.01], ["Cl", 0.5, 0.0, -2.637, 0.0], ["Cl", 0.0, 0.5, 2.637, -0.02]], "relaxed_in": "r²SCAN+U+rVV10 (U = 1 eV on Cr)"}, "bulk_crystal": {"cell": {"a": 3.324, "b": 3.918, "c": 7.875}, "sites": [["Sc", "1a", 0, 0, 0], ["Cr", "1d", 0.5, 0.5, 0.2251], ["O", "1b", 0, 0.5, 0.072], ["O", "1c", 0.5, 0, 0.1668], ["Cl", "1b", 0, 0.5, 0.435], ["Cl", "1c", 0.5, 0, 0.7661]], "relaxed_in": "r²SCAN+U+rVV10 (U = 1 eV on Cr)", "starting_structure": "a calculated one from the Open Quantum Materials Database"}}, "ground_state": {"method": "r²SCAN+U+rVV10", "program": "dft", "energy_above_hull_meV_per_atom": 53, "magnetic_order": "ferromagnetic", "kind_of_order_is_decided_in_this_method": false}, "notes_on_the_results": {"notes": ["The layer's gap comes out indirect, with its valence top at Γ and its conduction bottom at a point 0.6 of the way from Γ to X, but by under 0.1 eV, too little for the method to settle.", "In HSE06, by the DFT code, at the same positions and without spin–orbit coupling or a dipole correction, the layer's gap is 3.65 eV. The crystal's gap in HSE06 is 3.55 eV.", "The remaining notes are on the crystal's structure and ground state.", "The magnetic order is undecided, since the lowest states are too close to rank with confidence.", "The gap depends on the order: in r²SCAN+U+rVV10 and on the same k-points, another state, with opposed spins and no net moment, has a gap that is 0.06 eV wider."]}, "run_times": {"this_property": ["r²SCAN+U+rVV10 single point, 5 runs (6 atoms, spin-polarised): from 21 s (42 k-points, cell with vacuum) to 31 s (168 k-points) on 4 vCPUs (Intel Xeon), summing to 2.2 min.", "r²SCAN+U+rVV10 relaxation in a fixed cell, 3 runs (6 atoms, 42 k-points, spin-polarised, cell with vacuum): from 25 s (4 steps) to 30 s (5 steps) on 4 vCPUs (Intel Xeon), summing to 84 s.", "r²SCAN+U+rVV10 single point with band energies (6 atoms, 42 k-points, bands at 82 k-points, spin-polarised, cell with vacuum): 11 s on 16 vCPUs (AMD EPYC).", "r²SCAN+U+rVV10 single point with band energies (6 atoms, 42 k-points, bands at 25 k-points, spin-polarised, cell with vacuum): 28 s on 4 vCPUs (Intel Xeon).", "HSE06 single point with band energies, 2 runs (6 atoms, spin-polarised): 16 s (64 k-points, bands at 3 k-points) and 26 s (30 k-points, bands at 5 k-points) on 16 vCPUs (Intel Xeon).", "Together these used 30 vCPU-minutes."]}}